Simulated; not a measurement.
{"formula": "ScTiCo2", "space_group": "P4/mmm", "property": "Bader charges", "method": {"name": "r²SCAN, with Bader's analysis of the density", "program": "our DFT code", "known_error": "In our tests on over 100 crystals, our DFT code's and VASP's mean charges of an element differed by 0.01 e in the median, and by about 0.3 e at most, in perchlorates, where our DFT code's match a calculation with all the electrons."}, "notes": ["A Bader charge is not an oxidation state: in a salt it's usually smaller, and in an alloy it also counts how the atoms share the space.", "Our own script averages the atoms' charges, and gives any maximum of the density on a bond between two like atoms of a non-metal or metalloid to those atoms.", "Electrons between the atoms, as in an electride, count as an atom's unless the density has a maximum there.", "The remaining notes are on the crystal's structure and ground state.", "r²SCAN puts the magnetic metals Cr, Fe and Co too low in energy beside many of their compounds, so one that has been made can seem unstable, most of all where that element is among its competing phases.", "r²SCAN can give a metal moments that are too large, or that the real one lacks, and can choose the wrong order."], "structure": {"cell": {"a": 4.335, "c": 3.052}, "sites": [["Sc", "1a", 0, 0, 0], ["Ti", "1c", 0.5, 0.5, 0], ["Co", "2e", 0, 0.5, 0.5]], "relaxed_in": "r²SCAN", "starting_structure": "a calculated one from the Alexandria database"}, "values": {"mean_charges_e": {"Sc": 1.44, "Ti": 1.28, "Co": -1.36}, "mean_basin_volumes_Å3": {"Sc": 10.0, "Ti": 10.7, "Co": 18.3}}, "ground_state": {"method": "r²SCAN", "program": "our DFT code", "energy_above_hull_meV_per_atom": 33, "magnetic_order": "ferrimagnetic"}, "notes_on_the_results": {"notes": ["The remaining notes are on the crystal's structure and ground state.", "The crystal lies 33 meV per atom above another structure of this formula, one from OQMD in space group P4/mmm too but with its atoms arranged differently."]}, "run_times": {"this_property": ["Our DFT code, r²SCAN single point with Bader charges (4 atoms, 3,630 k-points, spin-polarised): 1.9 min on 4 vCPUs (Intel Xeon)."]}}